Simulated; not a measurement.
{"formula": "La3YS6", "space_group": "R-3", "property": "orbital make-up of the electronic states", "method": {"name": "r²SCAN+rVV10, with Löwdin's projections of the states", "program": "our DFT code", "known_error": "In our tests on 61 crystals, our DFT code and VASP agreed within 0.05 eV on a centre and 1 point on a share nine times in ten, but another choice of orbitals often changes a share by 10 to 60% of itself, and typically moves a centre by 0.1 eV, or by 0.3 for an early metal's d and 0.7 for a metal's p."}, "notes": ["Our DFT code projects the states on free atoms' orbitals, made orthogonal by Löwdin's method, and our own script averages over energy, so counts and shares are approximate.", "A shell's centre is the mean energy of the middle 80% of its filled states, over all its element's atoms, and its marks are the means around their 10% and 90% points. Its count includes its share of the bonds, so a formally empty shell has one too.", "The shares of the highest filled and the lowest empty state are means over any states that are degenerate with them. Those within 0.3 eV can differ, since a flatter band nearby can outweigh that state.", "The rest of the states lies in shells that aren't named, such as most elements' outer s, or in no orbital, as between the atoms. Most metals' empty p shells aren't projected on, so their neighbours' counts and shares take in part of that weight.", "The d shells of La and Y are wide enough to take in part of the neighbours' states, so their weight in the filled states can be too high.", "The f shell of La is empty in the free atom, so its count is mixed in from other states, and its weight in the filled states depends much on the projection.", "r²SCAN puts the empty f levels of La too low, so their share of the lowest empty states can be too high.", "The remaining notes are on the crystal's structure and ground state.", "The gap in r²SCAN+rVV10 is typically 20 to 30% too narrow, by our tests."], "structure": {"cell": {"a": 11.959, "c": 13.935}, "sites": [["La", "18f", 0.0475, 0.2698, 0.2012], ["Y", "3a", 0, 0, 0], ["Y", "3b", 0, 0, 0.5], ["S", "18f", 0.0242, 0.2083, 0.4003], ["S", "18f", 0.0308, 0.1909, 0.8807]], "relaxed_in": "r²SCAN+rVV10", "starting_structure": "a calculated one from the Alexandria database"}, "values": {"filled_shells": {"La 5d": {"electrons_per_atom": 1.7, "centre_eV": null, "lower_mark_eV": null, "upper_mark_eV": -0.8}, "La 4f": {"electrons_per_atom": 0.2, "centre_eV": -0.92, "lower_mark_eV": -4.2, "upper_mark_eV": -0.2}, "Y 4d": {"electrons_per_atom": 1.8, "centre_eV": null, "lower_mark_eV": null, "upper_mark_eV": -1.0}, "S 3p": {"electrons_per_atom": 4.8, "centre_eV": -1.34, "lower_mark_eV": -2.4, "upper_mark_eV": -0.3}}, "shares_within_0.3_eV_of_the_valence_band_top_percent": {"S 3p": 89, "La 4f": 4, "La 5d": 3, "Y 4d": 1, "the rest": 3}, "shares_within_0.3_eV_of_the_conduction_band_bottom_percent": {"La 5d": 51, "La 4f": 21, "Y 4d": 17, "S 3p": 5, "the rest": 6}, "shares_of_the_highest_filled_state_percent": {"S 3p": 90, "La 4f": 4, "La 5d": 3, "the rest": 3}, "shares_of_the_lowest_empty_state_percent": {"La 5d": 54, "La 4f": 19, "Y 4d": 16, "S 3p": 5, "the rest": 6}}, "ground_state": {"method": "r²SCAN+rVV10", "program": "our DFT code", "energy_above_hull_meV_per_atom": 64, "magnetic_order": "none"}, "notes_on_the_results": {"notes": ["Part of La 5d lies far down, among the s bands, which pull its lower mark down to −10.9 eV, and can pull its centre too, which comes out at −2.66 eV, so neither is given as a value.", "Part of Y 4d lies far down, among the s bands, which pull its lower mark down to −10.9 eV, and can pull its centre too, which comes out at −2.81 eV, so neither is given as a value.", "Energies are from the valence-band top, and states are counted down to −12 eV, or −17 for La 5d, Y 4d and S 3p. A shell may have gaps between its marks, so its centre is a mean and needn't be a level. Weight in a distant band can pull a mark far out, and the centre too."]}, "run_times": {"this_property": ["Our DFT code, r²SCAN+rVV10 single point with density of states (20 atoms, 3×3×3 k-mesh, 7×7×7 k-mesh for the density of states): 40 s on 16 vCPUs (AMD EPYC)."]}}